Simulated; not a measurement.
{"formula": "Y4RhTe2Se", "space_group": "P2/m", "property": "plasma frequency and Fermi velocity", "method": {"name": "r²SCAN+rVV10", "program": "The DFT code and BoltzTraP2 26.3.1", "known_error": "In our tests on 28 metals, its plasma frequencies missed the measured ones by 13% in the median and were mostly too high, most of all in the magnets Fe and FeSn, at 1.7 and 2.6 times the measured."}, "notes": ["BoltzTraP2 interpolated the bands from 732 irreducible k-points. The sums over the Fermi surface are at 300 K, without spin–orbit coupling. The plasma frequency is Drude's, unscreened. All electrons are taken to have one mean free path λ, which isn't calculated. Correlations that make electrons heavier are left out."], "structure": {"cell": {"a": 7.35, "b": 4.118, "c": 7.436, "beta": 108.86}, "sites": [["Y", "2m", 0.2473, 0, 0.7798], ["Y", "2n", 0.2186, 0.5, 0.207], ["Rh", "1a", 0, 0, 0], ["Te", "1f", 0, 0.5, 0.5], ["Te", "1g", 0.5, 0, 0.5], ["Se", "1e", 0.5, 0.5, 0]], "relaxed_in": "r²SCAN+rVV10", "starting_structure": "a calculated one from the Alexandria database"}, "values": {"plasma_frequency_eV": 2.71, "rms_fermi_velocity_1e5_m_per_s": 3.52, "resistivity_times_mean_free_path_1e-16_ohm_m2": 24.8, "lowest_plasma_frequency_eV": 2.42, "highest_plasma_frequency_eV": 2.86, "resistivity_times_mean_free_path_along_best_axis_1e-16_ohm_m2": 22.5, "resistivity_times_mean_free_path_along_worst_axis_1e-16_ohm_m2": 30.1}, "ground_state": {"method": "r²SCAN+rVV10", "program": "dft", "energy_above_hull_meV_per_atom": 36, "magnetic_order": "none"}, "notes_on_the_results": {"notes": ["The plasma frequency is 2.86 eV along b, 2.82 at 13° from [101] and 2.42 at 14° from [10−1], with a root mean square of 2.71. On their own k-mesh, these sums have 0.61 states per eV and atom at the Fermi level.", "The resistivity times λ is 22.5 × 10⁻¹⁶ Ω m² along b, 23.2 at 14° from [101] and 30.1 at 15° from [10−1], with a harmonic mean of 24.8."]}, "run_times": {"this_property": ["r²SCAN+rVV10 single point with band energies, 5 runs (8 atoms, 240 k-points): from 12 s (bands at 104 k-points) to 22 s (bands at 732 k-points) on 16 vCPUs (AMD EPYC), summing to 75 s.", "BoltzTraP2, band interpolation and Boltzmann transport, 3 runs (8 atoms, 3 bands): from 2 s (104 irreducible k-points) to 4 s (732 irreducible k-points) on 4 vCPUs (AMD EPYC), summing to 8 s.", "Together these used 21 vCPU-minutes."]}}